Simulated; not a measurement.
{"formula": "SnNbF6", "space_group": "C2/m", "property": "Mössbauer parameters", "of": {"nucleus": "119Sn"}, "method": {"name": "r²SCAN", "program": "dft", "known_error": "In our tests its isomer shifts missed 27 measured ones by 0.12 mm/s on average, and its splittings were typically a quarter off, and too large for tin(II)."}, "notes": ["The parameters are for atoms at rest. Velocities are for the γ ray of 23.87 keV. The splitting has the sign of eQVzz, for the excited level's tabulated quadrupole moment Q of −132 mb (Stone, IAEA, INDC(NDS)-0833, 2021).", "The hyperfine field rests on the calculated magnetic order, leaves out its orbital and dipolar parts, and isn't given as a value. At Sb in Pd₂MnSb it was 15% too large (Phys. Rev. C 13, OSTI 7362589).", "The isomer shift is against CaSnO₃ or SnO₂, from the density at the nucleus by a straight line that is fitted to the measured shifts of 27 sites. How well it ranks similar crystals hasn't been tested.", "Spin–orbit coupling is left out, which can move the gradients at and beside Sn. In our tests it moved some heavy elements' by next to nothing, and Bi's in Bi₂Se₃ by over half.", "The gradients are those of the magnetic state, whose order, uneven filling of the orbitals or slight distortion can give a site a gradient or an asymmetry that the structure's symmetry forbids.", "Where the asymmetry is near 1, the signs and Vzz's axis say little.", "The remaining notes are on the crystal's structure and ground state.", "r²SCAN can choose the wrong magnetic order, or give one to a crystal that really has none."], "caution": "The crystal's structure or ground state is in some doubt; see the notes after the results.", "values": {"sites": {"Sn": {"isomer_shift_mm_per_s": 4.66, "quadrupole_splitting_mm_per_s": -0.23, "Vzz_1e21_V_per_m2": 2.45, "asymmetry": 0.89, "Vzz_axis": "at 78° to its shortest bond (to F)", "contact_hyperfine_field_T": null}}}, "structure": {"cell": {"a": 9.498, "b": 6.351, "c": 5.717, "beta": 120}, "sites": [["Sn", "2a", 0, 0, 0], ["Nb", "2d", 0, 0.5, 0.5], ["F", "4i", 0.2653, 0, 0.3929], ["F", "8j", 0.0587, 0.2723, 0.7701]], "relaxed_in": "r²SCAN", "starting_structure": "a calculated one from the Alexandria database"}, "ground_state": {"method": "r²SCAN", "program": "dft", "energy_above_hull_meV_per_atom": 100, "magnetic_order": "ferromagnetic", "kind_of_order_is_decided_in_this_method": false}, "notes_on_the_results": {"notes": ["At Sn the calculation gives a contact hyperfine field of −3.0 T, counted as positive along the crystal's net spin moment.", "By Löwdin's projections, Sn's valence shell holds 1.93 s and 0.80 p electrons, of which the p orbital along the axis of Vzz holds 0.25 electrons, and the two across it 0.27 each on average. These counts move charge from anions to cations, so they compare only between sites with like neighbours, and to about 0.03 electron. In our tests an imbalance of under 0.2 electron followed the gradient poorly. In a few test crystals an s electron was worth about +3.6 mm/s of shift, and a p electron −0.4.", "The remaining notes are on the crystal's structure and ground state.", "The magnetic order is undecided, since the lowest states are too close to rank with confidence.", "The gap depends on the order: in r²SCAN and on the same k-points, another state, with opposed spins and no net moment, has a gap that is 0.16 eV wider.", "Without a U, the gap in r²SCAN of a compound with moments on an open d shell can be several times too narrow."]}, "run_times": {"this_property": ["r²SCAN single point with electric field gradients (8 atoms, 294 k-points, spin-polarised): 11 s on 16 vCPUs (AMD EPYC).", "r²SCAN single point (8 atoms, 294 k-points, spin-polarised): 17 s on 16 vCPUs (AMD EPYC).", "Together these used 7.5 vCPU-minutes."]}}